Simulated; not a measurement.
{"film": "amorphous In–Ge oxide (In:Ge = 5:1)", "defect": "one added H", "series": "Added H atoms in amorphous In–Ge oxide (In:Ge = 5:1), from site to site", "method": "Plane-wave PAW DFT in our DFT code, at the one k-point (¼, ¼, ¼) and at the film's own fixed lattice. r²SCAN found the structures, with the middle of a smooth cutoff at 330 eV in the searches and then at 540 eV. HSE06, DD-PBE0 and HISS are single points at those structures, at 510 eV. DD-PBE0 has 1/ε∞ = 0.26 of exact exchange, by the film's calculated ε∞, and HISS is a double range-separated hybrid. An even number of electrons was relaxed without spin, and then tested for a lower magnetic state in r²SCAN, but in the hybrids only at saddles with a narrow gap. \"HSE06, relaxed\" is no single point, but has each structure converged again in HSE06. At each charge DFT relaxed starting structures about the site, and for a full shell that stayed there a learned potential proposed more. The lowest form at the site was taken, which needn't be the lowest in the cell. Where hops were searched, it then settled, step by step, into any lower minimum that it reaches with its electrons kept, either over less than 0.2 eV or, if that minimum is no hop away, by a way no higher than its lowest hop. Values are for the settled form unless they say otherwise. H was searched throughout one sphere, of radius 3.5 Å about an O, so its forms lie at different places. At +1 it's a hydroxyl. At −1 it was searched as H⁻ on metal, and separately as a hydroxyl beside two electrons that metals trap within 4.2 Å of the H, and a level takes the lower of those in each method unless it says otherwise. That second search mostly began by drawing two metals together as the O between them made way, or by making room for a lone pair on any Sn, Sb or Ge. It had no learned potential, hops or settling, so how fast its form arises is unknown, and charge 0 wasn't started from it. A hop moves an O or H by over 1.5 Å to another site, or changes what an H is bonded to. It keeps any trapped electrons at every minimum and saddle on its way, and in r²SCAN has a barrier back of at least 0.15 eV. Its barrier is r²SCAN's highest saddle over the start, with no zero-point energy or correction for images. Where it has several, those within 0.1 eV of that one were tested too, and some lower ones, as where its prefactor is large. Its rate adds the waiting time over any of them that lengthens the wait by a quarter or more in some method. An untested one may still be the slowest. A rate is along that one way, and counts no time in any minimum but the start. A hop's end may fall further. A single hop may be undone, so these aren't the activation energies of diffusion. Climbing-image nudged elastic bands (NEBs) ran towards the likeliest neighbouring minima. A saddle was sought at each hump, and any that converged was relaxed down both sides, until saddles, or NEBs with no hump, joined the two ends, or a few rounds had run. The lowest hops found are given, with each sort of end in turn. Rates are from harmonic transition-state theory with quantum modes and no thermal expansion, times Skodje and Truhlar's tunnelling factor for a parabolic barrier. A prefactor is one saddle's rate divided by exp(−barrier/kT), so it includes the zero-point energy, which the barrier leaves out. Every method's rate has r²SCAN's prefactor, in which any other mode within 15 cm⁻¹ of zero counts as 15. The modes are the whole cell's, at the lower cutoff. Structures and charges are r²SCAN's. A metal counts as bonded to O and to H within 2.65 and 2.45 Å for In and 2.35 and 2.1 Å for Ge. A bond to O is broken or made if it passes that by 0.15 Å on both sides. Coordinates are in Å from the O, the vacant site, the H or the middle of two H.", "film's_making": "The film is modelled by 6 cubic and periodic cells of 155 atoms, with no surface and no hydrogen of their own. They're fully oxidised (In at +3, Ge at +4), so no cation dopes them, and they have no carriers. A learned potential cooled each from a melt, at 30 K/ps from 1,900 to 700 K, at no pressure. Its cations began mixed at random, and cells so small can't show whether they would separate. 1 more of this film's cells was dropped for beginning to crystallise. r²SCAN relaxed the cells to zero pressure, though a cube keeps a shear stress, mostly of 1 to 2 GPa, and aged them: it put a vacancy (neutral, and +2) or a proton at each O, or a hydride beside each metal atom, relaxed, undid that and relaxed again, and kept forms that were over 0.04 eV lower with no O–O or metal–metal bond. A wider search can still find lower ones. A sputtered or ALD film isn't made so, and its structure may differ.", "known_errors": "A random sample of defects was repeated, across some tens of amorphous oxides of In or Sn with various other cations. At the same structures, 55 r²SCAN barriers differed in VASP by 0.04 eV (root mean square; 5% of their mean). Against the RPA at the same structures, 227 barriers differed by 14% of their mean in r²SCAN, 8% in HSE06, 7% in DD-PBE0 and 18% in HISS (root mean squares). On average r²SCAN's were 7% lower, and HISS's 7% higher. The following tests are of the same methods in amorphous In–Ga–Zn oxides, and not in this film. At 34 sites r²SCAN's search was repeated with twice the effort and another seed. Of their 50 lowest barriers, 37 stayed within 0.05 eV. The rest moved by a median of 24%, and three several-fold, mostly as the defect began in another form. At the full cutoff and with opposite finite differences, 12 hops' r²SCAN prefactors moved by 0.08 of a decade (root mean square; 20%), but the harmonic approximation itself wasn't tested. Converged again in cells eight times as large, in r²SCAN at the lower cutoff, 61 barriers moved by 0.10 eV (root mean square; 12% of their mean), and most where the defect rearranges the film widely. Nine more had saddles whose filled level lay over r²SCAN's conduction edge or within 0.3 eV of it, and at least four of those ionised. Even with their electrons kept at the defect, the nine fell by 25% on average (17% in HSE06 at those structures), and two by over 75%. ", "lab_check": "Nothing that this method gives for defects in this film has been checked against measurements. Against six measured amorphous oxides with Sn or Mg, HSE06's gaps were on average 31% too narrow, and HISS's and DD-PBE0's 12 and 15% off (root mean squares). What follows is of the same method in oxides of In, Ga and Zn alone. We found no measurement of single hops in a film, or of H⁻'s, so only H⁺'s long-range diffusion was tested. For H⁺ in crystalline In₂O₃, HSE06's diffusivity at 450 °C was 6 times the measured one, within our bar of 30 times, but its activation energy was 44% (0.21 eV) too high, which misses our bar of 25%. In amorphous InGaZnO₄, HSE06's diffusivity (a geometric mean of eight cells) was off from four measured ones by a factor of 12 (from the logarithms' root mean square), within the bar of 30, being about 12 times too low at 100 °C and 19 times too high at 400. Its activation energy was 54% (0.44 eV) over the slope through those four, which misses the bar of 25%, and the other methods' were 46 to 68% over. The search was widened after the first comparison, in which HSE06 had a factor of 14 and 61%. The four are from one study, by way of a later paper's figure, of films rich in H whose ratio we took to be 1:1:1, and don't lie on one line: deuterium's slope up to 200 °C is 0.89 eV, and H's from 300 °C is 1.29. In crystalline ZnO, where we set no bar as measured slopes disagree, HSE06's diffusivity at 300 °C was about 85 times two measured ones, which traps may lower. Models of films' anneals and transistors' drift that were built on like calculations have missed their tests against measurements.", "cell": {"atoms": "In50 Ge10 O95", "side_Å": 12.77, "film's_density_g/cm³": 6.45}, "site": "cell 5, site 136, an O that was chosen at random, apart from its cell's others, but its defect then led to a lower form of the cell, in which it needn't be a typical one", "charges": [{"charge": "+1", "start": {"hydrogen_is": "a hydroxyl", "hydrogen": [{"nearest_O_Å": 0.979, "next_O_Å": 1.81, "between_those_O_Å": 2.78, "nearest_O's_metals": "In at 2.09 Å (6 O), In at 2.23 Å (6 O), In at 2.50 Å (6 O)", "Bader_charge_e": 0.62}]}, "search": "16 relaxations at neighbouring places, 39 NEBs and 42 saddles", "hops": [{"hop": "the proton moves to another O", "saddles_on_the_way": 3, "H_moves_Å": [2.23], "film's_change": {"furthest_move": "In by 1.25 Å", "move_over_0.5_Å": "5 In, 12 O and 1 Ge", "bonds_broken": "13 In–O and 1 Ge–O", "bonds_made": "11 In–O and 1 Ge–O"}, "saddle": {"its_unstable_mode_moves_most": "H", "hydrogen": [{"nearest_O_Å": 1.152, "next_O_Å": 1.36, "between_those_O_Å": 2.51, "nearest_O's_metals": "Ge at 1.78 Å (4 O), In at 2.11 Å (5 O)", "Bader_charge_e": 0.64}], "atoms_within_3.5_Å_of_the_moving_H_xyz": "H 0.00 0.00 0.00; O -0.30 -1.00 -0.48; O 0.26 1.24 0.51; O -2.42 0.58 0.10; Ge 0.88 -2.33 -0.45; In -2.09 -0.70 -1.56; In 1.40 2.05 -1.13; O 1.42 0.36 -2.37; In 0.50 1.09 2.66; O 2.45 -1.61 -0.32; O 1.77 -0.59 2.42; In -1.41 2.71 0.30; O -1.11 -0.30 3.07; O 0.50 -3.06 1.18; In -2.68 -0.62 1.86; O -1.65 0.87 -2.89", "imaginary_wavenumber_cm⁻¹": 670}, "end": {"hydrogen_is": "a hydroxyl", "hydrogen": [{"nearest_O_Å": 0.99, "next_O_Å": 1.89, "between_those_O_Å": 2.87, "nearest_O's_metals": "In at 2.21 Å (5 O), In at 2.22 Å (6 O), In at 2.31 Å (6 O)", "Bader_charge_e": 0.63}]}, "end_over_the_start_eV": {"r²SCAN": 0.85, "HSE06": 1.05, "DD-PBE0": 1.08, "HISS": 1.41}, "barrier_eV": {"r²SCAN": 1.25, "HSE06": 1.51, "DD-PBE0": 1.55, "HISS": 1.97, "HSE06, relaxed": 1.38}, "barrier's_range_across_methods": {"eV": 0.71, "percent_of_their_mean": 47}, "repeats": [{"method": "Exact exchange with RPA correlation in our DFT code, on r²SCAN's orbitals, with a screening cutoff of 200 eV and at the same k-point and structures. The program warns of so coarse a mesh, but in one InGaZnO₄ cell a 2×2×2 one moved a level and two barriers by under 0.01 eV (about 1% of a barrier).", "barrier_eV": 1.58}], "zero-point_change_eV": -0.2, "rates": {"100 °C": {"prefactor_THz": 46000.0, "log10_of_the_rate_per_second": {"r²SCAN": -0.3, "HSE06": -3.7, "DD-PBE0": -4.3, "HISS": -9.9, "HSE06, relaxed": -2.0}, "range_in_decades": 9.6, "H's_rate_over_D's": 3.5}, "250 °C": {"prefactor_THz": 12000.0, "log10_of_the_rate_per_second": {"r²SCAN": 4.0, "HSE06": 1.5, "DD-PBE0": 1.1, "HISS": -2.9, "HSE06, relaxed": 2.8}, "range_in_decades": 6.9, "H's_rate_over_D's": 2.5}, "400 °C": {"prefactor_THz": 6100.0, "log10_of_the_rate_per_second": {"r²SCAN": 6.4, "HSE06": 4.5, "DD-PBE0": 4.2, "HISS": 1.1, "HSE06, relaxed": 5.4}, "range_in_decades": 5.3, "H's_rate_over_D's": 2.1}}, "notes": ["At the end, relaxing in HSE06 led to another structure, with a move of 0.5 Å, so that has no value.", "Its prefactor is unusually large, as the modes are much softer at the saddle. The harmonic rate may be too high, or another of its saddles may limit it."]}, {"hop": "the proton moves to another O", "saddles_on_the_way": 2, "H_moves_Å": [1.71], "film's_change": {"furthest_move": "In by 1.44 Å", "move_over_0.5_Å": "5 In and 8 O", "bonds_broken": "10 In–O and 1 Ge–O", "bonds_made": "10 In–O"}, "saddle": {"its_unstable_mode_moves_most": "H", "hydrogen": [{"nearest_O_Å": 1.218, "next_O_Å": 1.25, "between_those_O_Å": 2.46, "nearest_O's_metals": "In at 2.12 Å (5 O), In at 2.18 Å (6 O), In at 2.25 Å (6 O)", "Bader_charge_e": 0.61}], "atoms_within_3.5_Å_of_the_moving_H_xyz": "H 0.00 0.00 0.00; O -1.19 0.21 -0.16; O 1.25 -0.09 0.03; In 1.29 0.76 -1.88; In -1.82 -1.32 1.18; In 1.70 1.56 1.28; O -0.10 -2.41 1.27; O -0.01 -0.83 -2.67; O -0.08 2.64 0.94; In -1.96 2.25 -0.25; In -2.16 -0.59 -2.03; O -1.88 -2.44 -0.89; O -1.85 -0.02 2.83; O 2.30 2.40 -0.69", "imaginary_wavenumber_cm⁻¹": 1009}, "end": {"hydrogen_is": "a hydroxyl", "hydrogen": [{"nearest_O_Å": 0.982, "next_O_Å": 2.01, "between_those_O_Å": 2.99, "nearest_O's_metals": "In at 2.18 Å (6 O), In at 2.22 Å (6 O), In at 2.29 Å (6 O)", "Bader_charge_e": 0.6}]}, "end_over_the_start_eV": {"r²SCAN": 1.14, "HSE06": 1.28, "DD-PBE0": 1.3, "HISS": 1.47, "HSE06, relaxed": 1.25}, "barrier_eV": {"r²SCAN": 1.45, "HSE06": 1.66, "DD-PBE0": 1.69, "HISS": 1.96, "HSE06, relaxed": 1.63}, "barrier's_range_across_methods": {"eV": 0.5, "percent_of_their_mean": 30}, "zero-point_change_eV": -0.19, "rates": {"100 °C": {"prefactor_THz": 110000.0, "log10_of_the_rate_per_second": {"r²SCAN": -2.6, "HSE06": -5.4, "DD-PBE0": -5.7, "HISS": -9.4, "HSE06, relaxed": -5.0}, "range_in_decades": 6.8, "H's_rate_over_D's": 5.1}, "250 °C": {"prefactor_THz": 23000.0, "log10_of_the_rate_per_second": {"r²SCAN": 2.4, "HSE06": 0.4, "DD-PBE0": 0.1, "HISS": -2.5, "HSE06, relaxed": 0.7}, "range_in_decades": 4.9, "H's_rate_over_D's": 3.2}, "400 °C": {"prefactor_THz": 11000.0, "log10_of_the_rate_per_second": {"r²SCAN": 5.2, "HSE06": 3.6, "DD-PBE0": 3.4, "HISS": 1.4, "HSE06, relaxed": 3.8}, "range_in_decades": 3.8, "H's_rate_over_D's": 2.5}}, "notes": ["Its prefactor is unusually large, as the modes are much softer at the saddle. The harmonic rate may be too high, or another of its saddles may limit it."]}, {"hop": "the proton moves to another O", "saddles_on_the_way": 2, "H_moves_Å": [2.87], "film's_change": {"furthest_move": "In by 1.63 Å", "move_over_0.5_Å": "3 In, 8 O and 1 Ge", "bonds_broken": "11 In–O and 1 Ge–O", "bonds_made": "10 In–O and 1 Ge–O"}, "saddle": {"its_unstable_mode_moves_most": "H", "hydrogen": [{"nearest_O_Å": 1.207, "next_O_Å": 1.26, "between_those_O_Å": 2.42, "nearest_O's_metals": "In at 2.11 Å (5 O), In at 2.17 Å (5 O), In at 2.49 Å (6 O)", "Bader_charge_e": 0.61}], "atoms_within_3.5_Å_of_the_moving_H_xyz": "H 0.00 0.00 0.00; O -0.55 0.95 0.51; O 0.93 -0.75 -0.39; In 1.74 0.33 1.27; In -1.31 1.98 -1.16; O 0.50 -0.64 2.72; O 0.58 1.67 -2.23; In 1.42 -0.30 -2.53; Ge -0.91 -1.62 2.55; O -2.39 -0.97 1.90; In -0.65 2.63 1.86; O -2.47 0.48 -2.17; O -0.86 -2.94 1.37; O 2.65 2.04 0.31; O -1.82 -2.47 -1.38; O -0.37 -1.31 -3.13; Ge -2.02 -1.16 -2.52; In 2.55 -2.36 -0.31", "imaginary_wavenumber_cm⁻¹": 1095}, "end": {"hydrogen_is": "a hydroxyl", "hydrogen": [{"nearest_O_Å": 0.972, "next_O_Å": 2.42, "between_those_O_Å": 3.29, "nearest_O's_metals": "In at 2.17 Å (6 O), In at 2.20 Å (5 O), In at 2.44 Å (6 O)", "Bader_charge_e": 0.58}]}, "end_over_the_start_eV": {"r²SCAN": 0.82, "HSE06": 1.06, "DD-PBE0": 1.08, "HISS": 1.37, "HSE06, relaxed": 1.02}, "barrier_eV": {"r²SCAN": 1.55, "HSE06": 1.77, "DD-PBE0": 1.8, "HISS": 2.14, "HSE06, relaxed": 1.71}, "barrier's_range_across_methods": {"eV": 0.59, "percent_of_their_mean": 33}, "zero-point_change_eV": -0.2, "rates": {"100 °C": {"prefactor_THz": 270000.0, "log10_of_the_rate_per_second": {"r²SCAN": -3.5, "HSE06": -6.4, "DD-PBE0": -6.9, "HISS": -11.4, "HSE06, relaxed": -5.7}, "range_in_decades": 7.9, "H's_rate_over_D's": 6.2}, "250 °C": {"prefactor_THz": 44000.0, "log10_of_the_rate_per_second": {"r²SCAN": 1.7, "HSE06": -0.4, "DD-PBE0": -0.7, "HISS": -3.9, "HSE06, relaxed": 0.1}, "range_in_decades": 5.6, "H's_rate_over_D's": 3.4}, "400 °C": {"prefactor_THz": 19000.0, "log10_of_the_rate_per_second": {"r²SCAN": 4.7, "HSE06": 3.1, "DD-PBE0": 2.8, "HISS": 0.3, "HSE06, relaxed": 3.5}, "range_in_decades": 4.4, "H's_rate_over_D's": 2.6}}, "notes": ["Its prefactor is unusually large, as the modes are much softer at the saddle. The harmonic rate may be too high, or another of its saddles may limit it."]}]}, {"charge": "−1", "start": {"hydrogen_is": "H on metal", "hydrogen": [{"nearest_O_Å": 2.503, "its_metals": "In at 1.89 Å (5 O), In at 1.92 Å (5 O)", "Bader_charge_e": -0.49}]}, "search": "22 relaxations at neighbouring places, 14 NEBs and 20 saddles", "ionising": "It can give electrons to the conduction band, as it becomes a hydroxyl. In r²SCAN the lowest such way found has its top 1.08 eV over the start. That is only an upper bound, and has no rate, since the band lies well over its true edge at this k-point.", "hops": [{"hop": "H moves among the metals", "saddles_on_the_way": 1, "H_moves_Å": [2.51], "film's_change": {"furthest_move": "O by 2.15 Å", "move_over_0.5_Å": "7 O and 2 In", "bonds_broken": "1 In–O and 1 Ge–O", "bonds_made": "4 In–O and 1 Ge–O"}, "saddle": {"its_unstable_mode_moves_most": "O", "hydrogen": [{"nearest_O_Å": 2.259, "its_metals": "Ge at 1.58 Å (4 O), In at 2.30 Å (5 O), In at 2.41 Å (6 O)", "Bader_charge_e": -0.45}], "moving_O's_metals": "In at 2.04 Å (5 O), In at 2.15 Å (5 O), In at 2.49 Å (6 O)", "atoms_within_3.5_Å_of_the_moving_O_xyz": "O 0.00 0.00 0.00; In 1.32 1.45 -0.55; In 0.15 -1.50 1.53; H 0.82 1.28 1.69; In -1.58 1.19 1.52; In -0.42 -2.00 -1.87; O -0.72 -2.70 0.13; O -2.77 0.77 -0.20; O -1.52 -0.60 2.45; O 0.16 -0.44 -3.08; O 0.00 3.00 -1.27; O 1.34 -0.59 3.02; O -2.27 -1.18 -2.26; O 3.27 1.06 0.45"}, "end": {"hydrogen_is": "H on metal", "hydrogen": [{"nearest_O_Å": 2.018, "its_metals": "Ge at 1.48 Å (3 O)", "Bader_charge_e": -0.25}]}, "end_over_the_start_eV": {"r²SCAN": 0.84, "HSE06": 0.69, "DD-PBE0": 0.68, "HISS": 0.56, "HSE06, relaxed": 0.71}, "barrier_eV": {"r²SCAN": 1.07, "HSE06": 1.05, "DD-PBE0": 1.06, "HISS": 1.18, "HSE06, relaxed": 1.08}, "barrier's_range_across_methods": {"eV": 0.13, "percent_of_their_mean": 12}, "repeats": [{"method": "Exact exchange with RPA correlation in our DFT code, on r²SCAN's orbitals, with a screening cutoff of 200 eV and at the same k-point and structures. The program warns of so coarse a mesh, but in one InGaZnO₄ cell a 2×2×2 one moved a level and two barriers by under 0.01 eV (about 1% of a barrier).", "barrier_eV": 1.04}], "notes": ["It has no rates, as the start or the saddle has another imaginary mode, or the saddle none."]}]}], "note_on_the_runs": "A run of rough relaxations has up to four, with the time of all and the steps of the longest.", "run_times": ["rough r²SCAN relaxations of a search, in our DFT code, 37 runs (156 atoms): 189 to 1,267 s each on 4 vCPUs (AMD EPYC, AMD EPYC 9755, Intel Xeon).", "rough r²SCAN bands, with their saddles and descents, in our DFT code, 120 runs (156 atoms): 182 to 7,280 s each on 4 vCPUs (AMD EPYC, AMD EPYC 9755, Intel Xeon).", "r²SCAN saddle search and single point, in our DFT code, 5 runs (156 atoms): 267 to 772 s each on 8 vCPUs (Intel Xeon).", "single points in HSE06, DD-PBE0, HISS, with the search for lower states, in our DFT code, 8 runs (156 atoms): 36 to 73 s each on one H100.", "HSE06 saddle search and single point, in our DFT code, 4 runs (156 atoms): 26 to 45 s each on one H100.", "r²SCAN relaxation and single point, in our DFT code, 4 runs (156 atoms): 151 to 220 s each on 8 vCPUs (AMD EPYC, Intel Xeon).", "HSE06 relaxation and single point, in our DFT code, 4 runs (156 atoms): 23 to 37 s each on one H100.", "the whole cell's rough r²SCAN force constants, by finite differences, in our DFT code, 7 runs (156 atoms): 157 to 202 s each on one H100.", "single point with r²SCAN, then the RPA, in our DFT code, 4 runs (156 atoms): 83 to 96 s each on one H100.", "single points in r²SCAN, HSE06, DD-PBE0, HISS, with the search for lower states, in our DFT code, 2 runs (156 atoms): 41 to 58 s each on one H100."]}